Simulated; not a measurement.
{"formula": "Sr8Ga16S31", "space_group": "P1", "property": "effective masses", "method": {"name": "r²SCAN without spin–orbit coupling or phonons, as the bare bands' conductivity masses, averaged over each edge's carriers at 300 K", "program": "The DFT code and BoltzTraP2 26.3.1"}, "notes": ["A carrier's mass is the harmonic mean over directions.", "The distance to the next band is the least at one k-point, among the states within 0.1 eV of the edge.", "A density-of-states mass gives the effective density of states at 300 K, and can lie under the conductivity mass where a band isn't parabolic.", "Values are capped at 50 mₑ. A heavier mass is only rough, and the interpolation's noise can make it far too light.", "Coordinates of k are in the reciprocal axes of the conventional cell.", "The remaining notes are on the crystal's structure and ground state.", "The gap in r²SCAN is typically 20 to 30% too narrow, by our tests."], "caution": "Some of these results are doubtful; see the notes after them.", "structure": {"cell": {"a": 11.897, "b": 12, "c": 12.148, "alpha": 104.98, "beta": 104.66, "gamma": 118.68}, "sites": [["Sr", "1a", 0, 0, 0], ["Sr", "1a", 0.003, 0.5183, 0.004], ["Sr", "1a", 0.2488, 0.7563, 0.5011], ["Sr", "1a", 0.251, 0.2619, 0.4974], ["Sr", "1a", 0.4993, 0.5094, 0.0042], ["Sr", "1a", 0.5035, 0.0115, 0.0011], ["Sr", "1a", 0.7474, 0.7577, 0.5016], ["Sr", "1a", 0.753, 0.2612, 0.4988], ["Ga", "1a", 0.0064, 0.3553, 0.2463], ["Ga", "1a", 0.0153, 0.2482, 0.7537], ["Ga", "1a", 0.0953, 0.7467, 0.7522], ["Ga", "1a", 0.1568, 0.024, 0.7511], ["Ga", "1a", 0.2378, 0.4099, 0.2443], ["Ga", "1a", 0.2367, 0.5214, 0.753], ["Ga", "1a", 0.2666, 0.9186, 0.2524], ["Ga", "1a", 0.4838, 0.2754, 0.2472], ["Ga", "1a", 0.489, 0.7717, 0.2514], ["Ga", "1a", 0.5133, 0.2472, 0.7502], ["Ga", "1a", 0.5959, 0.7484, 0.7542], ["Ga", "1a", 0.6584, 0.0263, 0.7536], ["Ga", "1a", 0.7354, 0.5202, 0.7509], ["Ga", "1a", 0.7616, 0.9976, 0.2494], ["Ga", "1a", 0.764, 0.4918, 0.2497], ["Ga", "1a", 0.986, 0.8527, 0.253], ["S", "1a", 0.0426, 0.8015, 0.0879], ["S", "1a", 0.0419, 0.8018, 0.5879], ["S", "1a", 0.0446, 0.3019, 0.5911], ["S", "1a", 0.2065, 0.4667, 0.9179], ["S", "1a", 0.2089, 0.9684, 0.416], ["S", "1a", 0.2098, 0.9683, 0.9152], ["S", "1a", 0.2155, 0.4751, 0.4343], ["S", "1a", 0.276, 0.2345, 0.2414], ["S", "1a", 0.277, 0.7248, 0.7537], ["S", "1a", 0.287, 0.7383, 0.2531], ["S", "1a", 0.3107, 0.2264, 0.749], ["S", "1a", 0.4411, 0.5452, 0.7556], ["S", "1a", 0.4541, 0.5661, 0.2504], ["S", "1a", 0.4675, 0.0763, 0.2493], ["S", "1a", 0.474, 0.0444, 0.7504], ["S", "1a", 0.5445, 0.3031, 0.0858], ["S", "1a", 0.5445, 0.303, 0.5873], ["S", "1a", 0.5427, 0.8027, 0.0881], ["S", "1a", 0.5468, 0.807, 0.591], ["S", "1a", 0.704, 0.4642, 0.4119], ["S", "1a", 0.7084, 0.9672, 0.4136], ["S", "1a", 0.7055, 0.465, 0.9138], ["S", "1a", 0.7142, 0.9718, 0.9188], ["S", "1a", 0.7755, 0.7234, 0.7514], ["S", "1a", 0.7834, 0.6939, 0.2533], ["S", "1a", 0.794, 0.2013, 0.2466], ["S", "1a", 0.8165, 0.2317, 0.7589], ["S", "1a", 0.9393, 0.5434, 0.752], ["S", "1a", 0.9641, 0.0313, 0.2487], ["S", "1a", 0.9676, 0.5293, 0.2464], ["S", "1a", 0.9765, 0.0466, 0.7566]], "relaxed_in": "r²SCAN", "starting_structure": "a calculated one from the Materials Project"}, "values": {"electron_mass_mₑ": 3.4, "electron_masses_by_direction_mₑ": {"at 7° from a": 1.4, "at 22° from b": 8.4, "at 5° from the normal to the ab plane": 39}, "electron_density_of_states_mass_mₑ": 4.0, "effective_density_of_conduction_states_at_300_K_per_cm3": 2e+20, "conduction_bottom_at": "zone-boundary point k = (0.5, 0, −0.5)", "distance_to_the_next_conduction_band_eV": 0.32, "hole_mass_mₑ": 8.1, "hole_masses_by_direction_mₑ": {"along a": 3.1, "at 19° from the normal to the ac plane": 34, "at 7° from the normal to the ab plane": "over 50"}, "hole_density_of_states_mass_mₑ": 7.2, "effective_density_of_valence_states_at_300_K_per_cm3": 4.9e+20, "valence_top_at": "zone-boundary point k = (0.5, −0.5, 0)", "distance_to_the_next_valence_band_eV": 0.65}, "ground_state": {"method": "r²SCAN", "program": "dft", "energy_above_hull_meV_per_atom": 26, "magnetic_order": "none"}, "notes_on_the_results": {"notes": ["The valence band comes within 0.02 eV of its top at the zone-boundary point k = (0.5, 0, −0.5) too.", "Holes, whose edge lies at the zone-boundary point k = (0.5, −0.5, 0): 3.06 mₑ along a, 33.8 at 19° from the normal to the ac plane and 84 at 7° from the normal to the ab plane, with a harmonic mean of 8.15. Their band comes within 0.02 eV of that edge at the zone-boundary point k = (0.5, 0, −0.5), where the gap counts as direct. Their density-of-states mass, with all bands and valleys, is 7.21 mₑ. At the edge's own wavevector, the next band lies 0.73 eV lower. Among the states within 0.1 eV of the edge, that vertical distance falls to about 0.65 eV."], "on_the_method": {"known_error": "We have no test on bands as narrow as its electrons' and holes', whose masses depend strongly on the functional, and whose real carriers often hop as small polarons."}}, "run_times": {"this_property": ["r²SCAN single point with band energies, 6 runs (55 atoms, 8 k-points): from 23 s (bands at 1 k-point) to 19 min (bands at 320 k-points) on 16 vCPUs, summing to 37 min.", "BoltzTraP2, band interpolation and Boltzmann transport (55 atoms, 3 bands, 273 irreducible k-points): 4 s on 4 vCPUs (AMD EPYC).", "Together these used 9.8 vCPU-hours."]}}